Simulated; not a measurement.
{"formula": "Ag2GeS3", "space_group": "Cmc2_1", "property": "point defect", "of": {"defect": "interstitial Ge"}, "method": {"name": "HSE06 supercell at one k-point, with the atoms held where r²SCAN left them after a search in PBEsol, and corrected for its size", "program": "VASP 6.6.1, with our DFT code for the band gap and the permittivities, and pydefect 0.10.1 for the correction", "known_error": "This sort of defect wasn't checked systematically, but donors' levels deeper than 0.1 eV were 0.3 eV from measured ones on average, and anion vacancies' 0.5 eV."}, "notes": ["Charges from +4 to 0 were calculated, in a supercell of 48 atoms whose images lie 9.5 Å apart. There, at one mean-value k-point, away from Γ, VASP relaxed 18 defect structures with PBEsol, and then, with r²SCAN, the best at each charge that the defect held. A relaxation stops, often at its first step in the second functional, once it is predicted to gain under 4 meV more in the first or 8 meV in the second, and that gain is counted. One that runs out of steps may have up to 50 meV left. The size correction (after Kumagai and Oba) uses a static permittivity of 9.7 to 11.6 by axis.", "Only its likeliest places were calculated, so a lower one may have been missed. Only the nearest neighbours are listed, so longer bonds may be left out.", "The remaining notes are on the crystal's structure and ground state.", "r²SCAN puts Cu's and Ag's filled d levels too high, so such a compound's gap is typically 0.6 to 1.1 eV too narrow, and can close."], "caution": "Some of these results are doubtful; see the notes after them.", "structure": {"cell": {"a": 11.814, "b": 7.04, "c": 6.451}, "sites": [["Ag", "8b", 0.1549, 0.1475, 0], ["Ge", "4a", 0, 0.3407, 0.4713], ["S", "4a", 0, 0.3592, 0.8348], ["S", "8b", 0.1565, 0.1956, 0.3889]], "relaxed_in": "r²SCAN", "starting_structure": "a calculated one from the Materials Project"}, "values": {"host_band_gap_eV": 1.64, "stable_charges": [2, 0], "further_charges_may_be_stable": true, "transition_levels": [{"charges": "+2/0", "above_valence_band_eV": 0.99, "below_conduction_band_eV": 0.65}]}, "ground_state": {"method": "r²SCAN", "program": "our DFT code", "energy_above_hull_meV_per_atom": 5, "magnetic_order": "none"}, "notes_on_the_results": {"notes": ["VASP then ran HSE06 on three of the defect's structures and on the perfect cell, with the atoms held. Those are the states that were stable in r²SCAN or might become so, and the hybrid hasn't tested any other charge. The valence-band top is the perfect cell's highest level, moved by r²SCAN's step from its k-point to the true top, and the gap of 1.6 eV is HSE06's by our DFT code.", "As the Fermi level rises through the gap, the defect's charge goes from +2 to 0. (+2/0) lies 0.99 eV above the valence-band top and 0.65 eV below the conduction-band bottom. It takes more than one electron at once, but there the charge +1 lies 0.06 eV higher, so near that a negative U isn't shown. No negative state was found to be stable in the gap.", "Counting from the valence-band top, the study from r²SCAN's energies, in the same gap, has (+2/0) at 0.97 eV.", "At a charge of +2, it has 3 S at 2.51 to 2.76 Å and 3 Ag at 2.68 to 2.74 Å. At a charge of 0, it has 2 S at 2.33 Å and 2 Ag at 2.80 Å, and one S atom has moved 0.8 Å away from it.", "No run was made at a negative charge, since the search stops where PBEsol shows no level of the defect's own for more electrons, so such a state isn't ruled out.", "The remaining notes are on the crystal's structure and ground state.", "The crystal lies 5 meV per atom above another structure of this formula, one from our own calculations in space group Cc."]}, "run_times": {"this_property": ["Our DFT code, r²SCAN single point (12 atoms, 36 k-points): 9 s on 4 vCPUs (AMD EPYC).", "Our DFT code, HSE06 single point with band energies (12 atoms, 64 k-points, bands at 1 k-point): 72 s on 16 vCPUs (AMD EPYC).", "Our DFT code, r²SCAN single point with band energies (12 atoms, 105 k-points, bands at 4 k-points): 18 s on 4 vCPUs (AMD EPYC).", "Our DFT code, r²SCAN DFPT Γ-point phonons, permittivity and Born charges with their ground state (12 atoms, 96 k-points, further k-points of its own for the field's response): 1.7 min on 16 vCPUs (AMD EPYC).", "pydefect, finite-size charge corrections, 20 runs: 2 to 3 s each on 4 vCPUs, summing to 42 s.", "Its runs, timed or not, include those on the perfect crystal, and the semilocal search for the defect's structures."]}}